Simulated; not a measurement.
{"formula": "KBa2Al2F11", "space_group": "I4/mmm", "property": "Bader charges", "method": {"name": "r²SCAN, with Bader's analysis of the density", "program": "our DFT code", "known_error": "In our tests on over 100 crystals, our DFT code's and VASP's mean charges of an element differed by 0.01 e in the median, and by about 0.3 e at most, in perchlorates, where our DFT code's match a calculation with all the electrons."}, "notes": ["A Bader charge is not an oxidation state: in a salt it's usually smaller, and in an alloy it also counts how the atoms share the space.", "Our own script averages the atoms' charges, and gives any maximum of the density on a bond between two like atoms of a non-metal or metalloid to those atoms.", "The remaining notes are on the crystal's structure and ground state.", "The gap of a halide in r²SCAN is typically 25 to 35% too narrow, by our tests."], "values": {"mean_charges_e": {"K": 0.94, "Ba": 1.74, "Al": 2.63, "F": -0.88}, "mean_basin_volumes_Å3": {"K": 22.3, "Ba": 22.1, "Al": 3.0, "F": 14.9}}, "structure": {"cell": {"a": 5.802, "c": 14.756}, "sites": [["K", "2a", 0, 0, 0], ["Ba", "4d", 0, 0.5, 0.25], ["Al", "4e", 0, 0, 0.38], ["F", "2b", 0, 0, 0.5], ["F", "4e", 0, 0, 0.255], ["F", "16m", 0.2199, 0.2199, 0.3738]], "relaxed_in": "r²SCAN", "starting_structure": "a calculated one, made by putting other elements into a structure from the Materials Project or the Crystallography Open Database and relaxing it with the learned potential PET-OMat"}, "ground_state": {"method": "r²SCAN", "program": "our DFT code", "energy_above_hull_meV_per_atom": 16, "magnetic_order": "none"}, "notes_on_the_results": {"notes": ["The basins leave out 5% of the cell, where the density is under 0.001 electrons per bohr³."]}, "run_times": {"this_property": ["Our DFT code, r²SCAN single point with Bader charges (16 atoms, 147 k-points): 20 s on 4 vCPUs (Intel Xeon)."]}}